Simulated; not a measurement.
{"formula": "Rb3AgF4", "space_group": "Pmn2_1", "property": "effective masses", "method": {"name": "r²SCAN without spin–orbit coupling or phonons, as the bare bands' conductivity masses, averaged over each edge's carriers at 300 K", "program": "The DFT code and BoltzTraP2 26.3.1", "known_error": "We have no test on bands as narrow as its holes', whose masses depend strongly on the functional, and whose real carriers often hop as small polarons, while in our tests the electrons' masses of 12 semiconductors were 8% off HSE06's."}, "notes": ["A carrier's mass is the harmonic mean over directions.", "The distance to the next band is the least at one k-point, among the states within 0.1 eV of the edge.", "Spin–orbit coupling splits a degenerate valence top, and can make the holes' density-of-states mass lighter.", "Coordinates of k are in the reciprocal axes of the conventional cell.", "The remaining notes are on the crystal's structure and ground state.", "r²SCAN puts Cu's and Ag's filled d levels too high, so such a compound's gap is typically 1 to 2 eV too narrow, and can close."], "values": {"electron_mass_mₑ": 0.59, "electron_masses_by_direction_mₑ": {"along a": 0.57, "along c": 0.59, "along b": 0.59}, "electron_density_of_states_mass_mₑ": 0.58, "effective_density_of_conduction_states_at_300_K_per_cm3": 1.1e+19, "conduction_bottom_at": "Γ", "distance_to_the_next_conduction_band_eV": 0.76, "hole_mass_mₑ": 5.5, "hole_masses_by_direction_mₑ": {"along c": 4.1, "along b": 4.2, "along a": 17}, "hole_density_of_states_mass_mₑ": 7.7, "effective_density_of_valence_states_at_300_K_per_cm3": 5.3e+20, "valence_top_at": "zone-boundary point k = (0.5, 0.5, 0.5)", "distance_to_the_next_valence_band_eV": 0.0}, "structure": {"cell": {"a": 10.741, "b": 5.538, "c": 5.537}, "sites": [["Rb", "2a", 0, 0.2482, 0], ["Rb", "4b", 0.25, 0.2506, 0.4984], ["Ag", "2a", 0, 0.7304, 0.48], ["F", "2a", 0, 0.2832, 0.5021], ["F", "2a", 0, 0.7497, 0.0323], ["F", "4b", 0.2175, 0.753, 0.501]], "relaxed_in": "r²SCAN", "starting_structure": "a calculated one from the Alexandria database"}, "ground_state": {"method": "r²SCAN", "program": "dft", "energy_above_hull_meV_per_atom": 38, "magnetic_order": "none"}, "notes_on_the_results": {"notes": ["Two bands meet at the valence top, to within 5 meV."]}, "run_times": {"this_property": ["r²SCAN single point with band energies, 5 runs (16 atoms, 36 k-points): from 8 s (bands at 42 k-points) to 39 s (bands at 320 k-points) on 16 vCPUs, summing to 2.2 min.", "BoltzTraP2, band interpolation and Boltzmann transport (16 atoms, 6 bands, 351 irreducible k-points): 3 s on 4 vCPUs (AMD EPYC).", "Together these used 36 vCPU-minutes."]}}